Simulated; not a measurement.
{"formula": "V2O5", "space_group": "C2/m", "property": "relaxed structure and formation energy", "method": {"name": "r²SCAN", "program": "dft", "known_error": "On layered and molecular crystals in our tests, it missed measured formation enthalpies by 0.09 eV per atom on average, and without dispersion forces made volumes 4% too large. Its competing phases and elements may have used one too. Put on one zero, their energies agreed within 0.13 meV per atom in nine of ten, but about one magnetic run in fifty ended in another state."}, "notes": ["The hull is built from a list of measured and predicted phases of these elements, in the same method. Most of those were relaxed by a learned potential and then loosely by DFT, which in a few left the potential's cell as it was.", "In our tests the cohesive energies of 22 transition metals missed by 0.4 eV per atom on average, and a compound carries its elements' errors in proportion.", "A label such as O1 counts that element's sites, in the structure's order.", "The formation energy is relative to bcc V and O₂ molecules.", "In our tests on thirteen oxides of pentavalent V, the gap in r²SCAN was from 13% narrower than the measured one to 30% wider, and more often wider."], "values": {"formation_energy_eV_per_atom": -2.465, "energy_above_hull_meV_per_atom": 13, "cohesive_energy_eV_per_atom": 5.83, "band_gap_eV": 2.04, "gap_is_direct": false, "least_direct_gap_eV": 2.14, "density_g_per_cm3": 3.38, "volume_Å3_per_atom": 12.75, "magnetic_order": "none", "dimensions_of_bonding": 2, "is_polar": false, "nearest_neighbours_Å": {"V–O": 1.57}, "neighbours": {"V": "5 O (1 at 1.57 and 4 at 1.77 to 2.02 Å) [distorted VO₅ square pyramid]", "O1": "2 V at 1.77 Å (180° apart)", "O2": "1 V at 1.57 Å", "O3": "3 V (2 at 1.87 and 1 at 2.02 Å)"}, "shortest_distances_of_other_pairs_Å": {"V–V": 3.09}, "lowest_mixture_of_other_formulas": [{"formula": "V5O12", "space_group": "P2_1/c", "share_of_atoms": 0.971, "formation_energy_eV_per_atom": -2.481, "structure_is_from": "the Materials Project"}, {"formula": "O2", "space_group": "C2/m", "share_of_atoms": 0.029, "formation_energy_eV_per_atom": -0.028, "structure_is_from": "the Materials Project"}], "energy_above_that_mixture_meV_per_atom": -54}, "measured": ["Measured on V2O5 (Pmmn): band gap 2.17 eV.", "Measured on V2O5 (Pmmn): cohesive energy 5.6292 eV per atom (0 K).", "Measured on V2O5 (orthorhombic, Pmmn): cohesive energy 3802 kJ/mol (atomization energy at 0 K).", "Measured on V2O5 (Pmmn): density 3.36 g/cm³ (293 K).", "Measured on V2O5 (Pmmn): density 3.357 g/cm³.", "Measured on V2O5 (rhombic, Pmmn): density 3.357 g/cm³ (291 K).", "Measured on V2O5 (Pmmn): formation enthalpy -1552 kJ/mol, or -2.298 eV/atom (298 K).", "Measured on V2O5 (Pmmn): formation enthalpy -1551 kJ/mol (powder, 298 K, standard enthalpy quoted from the CRC Handbook).", "Measured on V2O5 (Pmmn): formation enthalpy -373 kcal/mol (298 K).", "Measured on V2O5 (orthorhombic layered (Pmmn)): optical gap 2.3 eV (single crystal, 300 K, transmission EELS).", "Measured on V2O5 (orthorhombic alpha-V2O5, Pmmn): optical gap 2.47 eV (powder, UV-Vis absorption).", "Measured on V2O5 (Pmmn): smallest direct gap 2.3 eV (powder, diffuse reflectance).", "Measured: volume 12.42 Å³/atom (diffraction)."], "structure": {"cell": {"a": 11.46, "b": 3.545, "c": 4.395, "beta": 90.1}, "sites": [["V", "4i", 0.1483, 0, 0.1108], ["O", "2a", 0, 0, 0], ["O", "4i", 0.1456, 0, 0.4688], ["O", "4i", 0.3186, 0, -0.0035]], "relaxed_in": "r²SCAN", "before_relaxation": {"source": "a calculated one from the Open Quantum Materials Database", "space_group": "C2/m", "cell": {"a": 11.671, "b": 3.606, "c": 4.028, "beta": 90.44}, "sites": [["V", "4i", 0.1491, 0, 0.0966], ["O", "2a", 0, 0, 0], ["O", "4i", 0.1482, 0, 0.4984], ["O", "4i", 0.3195, 0, 0.0061]]}}, "notes_on_the_results": {"notes": ["DFT reaches this structure both by itself and after a learned potential has taken the relaxation's first steps. No distortion of lower symmetry was looked for, except any that an order of spins or orbitals brings, so the crystal may be unstable against one.", "Through its 5 O, V shares edges with 2 V, and corners with 3 V (V–O–V 142 to 180°).", "The strongest bonds, judged by their lengths, form layers, and the shortest contact between those is V–O at 2.82 Å. The longer bonds between the layers would make it count as three-dimensional if all were about 0.1 Å shorter, so calling it layered says little about how firmly the layers hold.", "The crystal lies 13 meV per atom above another structure of this formula, one from our own calculations in space group P4/n. That structure has a formation energy of −2.478 eV per atom and 12.6 Å³ per atom, and is listed with 14 atoms in its primitive cell. On its own mesh of k-points, that structure's gap is 1.5 eV in r²SCAN.", "Another structure of this formula, a measured one (COD 2020756) in space group Pmmn, lies 1 meV per atom below the crystal, which counts as a tie, and has nearly the same volume.", "No moments survive from a start with parallel spins.", "The band gap is indirect, from the zone-boundary point k = (1, 0, −0.5) to the zone-boundary point k = (1, 0, 0). The least direct gap lies at the zone-boundary point k = (1, 0, −0.5). Here k is in the reciprocal axes of the conventional cell."]}, "run_times": {"relaxation_and_ground_state": ["The learned potential PET-OMat, first guess at the structure, which DFT may not use (7 atoms): 12 s on 4 vCPUs (Intel Xeon).", "r²SCAN single point, 2 runs (7 atoms, 120 k-points, spin-polarised): 8 to 9 s each on 4 vCPUs (AMD EPYC).", "r²SCAN relaxation, 4 runs (7 atoms): from 7 s (120 k-points, 2 steps) to 11 s (120 k-points, 10 steps) on 4 vCPUs (AMD EPYC), summing to 35 s.", "r²SCAN relaxation (7 atoms, 480 k-points, 2 steps): 7 s on 16 vCPUs (AMD EPYC).", "r²SCAN single point with band energies, 2 runs (7 atoms, 120 k-points): 5 s (bands at 18 k-points) and 7 s (bands at 165 k-points) on 4 vCPUs (AMD EPYC).", "Together these used 6.9 vCPU-minutes."]}}